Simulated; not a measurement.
{"formula": "FePd5Au4", "space_group": "P4/mmm", "property": "Bader charges", "method": {"name": "r²SCAN, with Bader's analysis of the density", "program": "our DFT code", "known_error": "In our tests on over 100 crystals, our DFT code's and VASP's mean charges of an element differed by 0.01 e in the median, and by about 0.3 e at most, in perchlorates, where our DFT code's match a calculation with all the electrons."}, "notes": ["Sites are numbered by element in the order of the structure's list, and are given only where an element's atoms differ by 0.05 e or more.", "A Bader charge is not an oxidation state: in a salt it's usually smaller, and in an alloy it also counts how the atoms share the space.", "Our own script averages the atoms' charges, and gives any maximum of the density on a bond between two like atoms of a non-metal or metalloid to those atoms.", "Electrons between the atoms, as in an electride, count as an atom's unless the density has a maximum there.", "The values leave out spin–orbit coupling.", "The remaining notes are on the crystal's structure and ground state.", "r²SCAN puts the magnetic metals Cr, Fe and Co too low in energy beside many of their compounds, so one that has been made can seem unstable, most of all where that element is among its competing phases.", "r²SCAN can give a metal moments that are too large, or that the real one lacks, and can choose the wrong order."], "caution": "The crystal's structure or ground state is in some doubt; see the notes after the results.", "values": {"mean_charges_e": {"Fe": 0.77, "Pd": -0.08, "Au": -0.1}, "charges_of_unlike_sites_e": {"Pd1": 0.07, "Pd2": -0.3, "Pd3": 0.07}, "mean_basin_volumes_Å3": {"Fe": 10.4, "Pd": 15.5, "Au": 17.4}}, "structure": {"cell": {"a": 2.879, "c": 18.994}, "sites": [["Fe", "1a", 0, 0, 0], ["Pd", "1d", 0.5, 0.5, 0.5], ["Pd", "2h", 0.5, 0.5, 0.0846], ["Pd", "2h", 0.5, 0.5, 0.2938], ["Au", "2g", 0, 0, 0.1912], ["Au", "2g", 0, 0, 0.397]], "relaxed_in": "r²SCAN", "starting_structure": "a calculated one from the Alexandria database"}, "ground_state": {"method": "r²SCAN", "program": "our DFT code", "energy_above_hull_meV_per_atom": 11, "magnetic_order": "antiferromagnetic", "kind_of_order_is_decided_in_this_method": false}, "notes_on_the_results": {"notes": ["The remaining notes are on the crystal's structure and ground state.", "The magnetic order is undecided, since the lowest states are too close to rank with confidence."]}, "run_times": {"this_property": ["Our DFT code, r²SCAN single point with Bader charges (20 atoms, 288 k-points, spin-polarised): 59 s on 16 vCPUs (AMD EPYC)."]}}